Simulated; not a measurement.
{"series": "(CH3)3CNH2* → (CH3)3CNH* + H* on Mo(110)", "what_changes": "the layer that covers the face", "about": "These values are gathered from the members' own records, and the series may have further members that aren't given here. A pair of members is compared in the methods that have both. The methods disagree on it if two put it in opposite orders, each by more than any stated margin, and it's otherwise too close to tell if one is within that margin. Signs are counted likewise. A percentage is null where the mean size is within the margin. Agreement between methods doesn't show that they're right.", "quantities": [{"quantity": "the top above the free molecule, in eV", "methods_and_checks": ["Plane-wave PAW DFT. rev-vdW-DF2 made the structures and vibrations, from starts that learned potentials proposed, and r²SCAN+rVV10, optB88-vdW and RPBE are single points on those structures. optB88-vdW is close kin to rev-vdW-DF2, so their agreement shows little. RPBE has no dispersion, so it binds large fragments too weakly, to the slab and to each other. A star marks what is adsorbed. Energies are electronic, with no zero-point energy unless they say so. PET-MAD ran with D3 dispersion. A covered cell keeps its whole layer, and no barrier to getting through that is counted. Against 15 barriers of small molecules on Ru, Rh, Ir and NiAl, derived from measurements (three are those of functionals that match molecular beams, one of them RPBE), the mean absolute error was 0.41 eV (46% of the mean size) in rev-vdW-DF2, 0.50 (55%) in r²SCAN+rVV10, 0.35 (39%) in optB88-vdW and 0.16 (18%) in RPBE. On average rev-vdW-DF2 put the 7 from the gas 0.56 eV (77%) too low, the 5 splittings on the surface 0.29 eV (31%) too low and the 3 recombinations 0.28 eV (22%) too high. In rev-vdW-DF2, 29 differences between them of over 0.2 eV (0.87 on average) were 58% off, and 86% had the right sign. So rev-vdW-DF2 missed our pass mark (0.2 eV and 25%, with differences under 50% off and 85% right in sign). RPBE met it. Trends between faces are barely tested. No measured case had a halogen, a precursor or a large ligand, or was on Mo or a silicide. That check is of clean faces. Among spectators only two values were checked, water's binding among O on Ru and CO's barrier to burning among O on Rh (with 0.44 of a layer, against the measured 0.5), and the mean absolute error was 0.18 eV (20% of the mean size) in rev-vdW-DF2, 0.33 (37%) in r²SCAN+rVV10, 0.18 (21%) in optB88-vdW and 0.27 (30%) in RPBE. These are too few for a pass."], "members": [{"member": "none", "rev-vdW-DF2": -0.67, "r²SCAN+rVV10": -0.81, "optB88-vdW": -0.65, "RPBE": 0.56}, {"member": "PhMe*, 2 in the cell, or 1.1 a nm² (PhMe is toluene, C7H8)", "note": "Its own record lists doubts.", "rev-vdW-DF2": -0.57, "r²SCAN+rVV10": -0.68, "optB88-vdW": -0.59, "RPBE": 0.72}, {"member": "C6H6*, 3 in the cell, or 1.7 a nm² (C6H6 is benzene, C6H6)", "note": "Its own record lists doubts.", "rev-vdW-DF2": -0.43, "r²SCAN+rVV10": -0.52, "optB88-vdW": -0.46, "RPBE": 1.04}, {"member": "PhEt*, 3 in the cell, or 1.7 a nm² (PhEt is ethylbenzene, C8H10)", "note": "Its own record lists doubts. ", "r²SCAN+rVV10": -0.28, "optB88-vdW": -0.26, "RPBE": 1.28}, {"member": "CH2CHCHCH2*, 2 in the cell, or 1.8 a nm²", "note": "Its own record lists doubts. ", "rev-vdW-DF2": -0.49, "r²SCAN+rVV10": -0.6, "optB88-vdW": -0.56, "RPBE": 0.83}, {"member": "(Cp)*, 4 in the cell, or 2.3 a nm² (Cp is cyclopentadienyl, C5H5)", "note": "Its own record lists doubts.", "rev-vdW-DF2": -0.33, "r²SCAN+rVV10": -0.41, "optB88-vdW": -0.38, "RPBE": 1.4}, {"member": "(EtCp)*, 4 in the cell, or 2.3 a nm² (EtCp is ethylcyclopentadienyl, C7H9)", "note": "Its own record lists doubts.", "rev-vdW-DF2": 0.0, "optB88-vdW": -0.15, "RPBE": 1.69}, {"member": "acac*, 4 in the cell, or 2.3 a nm² (acac is acetylacetonate, C5H7O2)", "note": "Its own record lists doubts. ", "rev-vdW-DF2": 0.15, "r²SCAN+rVV10": 0.0, "optB88-vdW": 0.19, "RPBE": 2.1}, {"member": "CH2CHCH2*, 3 in the cell, or 2.7 a nm²", "note": "Its own record lists doubts.", "rev-vdW-DF2": -0.03, "optB88-vdW": -0.16, "RPBE": 1.31}, {"member": "(CH3)3CN*, 5 in the cell, or 2.9 a nm²", "rev-vdW-DF2": 0.44, "r²SCAN+rVV10": 0.3, "optB88-vdW": 0.33, "RPBE": 2.44}, {"member": "N(CH3)2*, 4 in the cell, or 3.6 a nm²", "note": "Its own record lists doubts. ", "rev-vdW-DF2": 0.6, "r²SCAN+rVV10": 0.47, "optB88-vdW": 0.56, "RPBE": 2.62}, {"member": "PF3*, 4 in the cell, or 3.6 a nm²", "note": "Its own record lists doubts.", "rev-vdW-DF2": -0.85, "r²SCAN+rVV10": -1.01, "optB88-vdW": -0.93, "RPBE": 0.85}, {"member": "Br*, 6 in the cell, or 5.3 a nm²", "note": "Its own record lists doubts. ", "rev-vdW-DF2": 0.11, "r²SCAN+rVV10": 0.02, "optB88-vdW": 0.06, "RPBE": 1.58}, {"member": "I*, 6 in the cell, or 5.3 a nm²", "note": "Its own record lists doubts. ", "rev-vdW-DF2": 0.25, "r²SCAN+rVV10": 0.14, "optB88-vdW": 0.24, "RPBE": 1.81}, {"member": "Cl*, 9 in the cell, or 8.0 a nm²", "note": "Its own record lists doubts. ", "rev-vdW-DF2": 0.79, "r²SCAN+rVV10": 0.71, "optB88-vdW": 0.79, "RPBE": 2.6}, {"member": "CO*, 12 in the cell, or 10.7 a nm²", "rev-vdW-DF2": 0.87, "r²SCAN+rVV10": 0.53, "optB88-vdW": 1.02, "RPBE": 3.53}, {"member": "F*, 12 in the cell, or 10.7 a nm²", "note": "Its own record lists doubts. ", "rev-vdW-DF2": -0.49}, {"member": "NH*, 12 in the cell, or 10.7 a nm²", "rev-vdW-DF2": 0.53, "r²SCAN+rVV10": 0.46, "optB88-vdW": 0.48, "RPBE": 1.8}, {"member": "O*, 12 in the cell, or 10.7 a nm²", "note": "Its own record lists doubts. ", "r²SCAN+rVV10": -0.16, "optB88-vdW": -0.13, "RPBE": 1.39}]}]}